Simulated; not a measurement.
{"formula": "MnGa5", "space_group": "I4/mcm", "property": "electric field gradients and quadrupole couplings", "method": {"name": "r²SCAN", "program": "dft", "known_error": "In our tests on 74 crystals, none a known magnet or with a U, 83 quadrupole couplings lay typically 10% from the measured ones, but small ones can be far off, and in four salts with nearly degenerate d orbitals Fe's Mössbauer splittings were mostly 1.6 to 3 times too large."}, "notes": ["The gradients are for atoms at rest. Vzz is the tensor's principal value of largest size. A coupling is the size of eQVzz/h, for the isotope's tabulated quadrupole moment Q (Stone, IAEA, INDC(NDS)-0833, 2021). A site's number counts its element's sites in the structure's order.", "The gradients are those of the magnetic state, whose order, uneven filling of the orbitals or slight distortion can give a site a gradient or an asymmetry that the structure's symmetry forbids. Where it makes a site's atoms differ, the largest is given. An NQR line leaves out the hyperfine field of that order, which would split it.", "The remaining notes are on the crystal's structure and ground state.", "r²SCAN can give a metal moments that are too large, or that the real one lacks, and can choose the wrong order."], "caution": "Some of these results are doubtful; see the notes after them.", "values": {"sites": {"Mn": {"Vzz_1e21_V_per_m2": -2.21, "asymmetry": 0.0, "isotope": "55Mn", "quadrupole_coupling_size_MHz": 17.6, "highest_NQR_line_MHz": 5.29}, "Ga1": {"Vzz_1e21_V_per_m2": -13.1, "asymmetry": 0.0, "Vzz_axis": "along c (towards a neighbouring Mn)", "isotope": "69Ga", "quadrupole_coupling_size_MHz": 54.1, "highest_NQR_line_MHz": 27.1}, "Ga2": {"Vzz_1e21_V_per_m2": 5.48, "asymmetry": 0.68, "Vzz_axis": "at 83° to its shortest bond (to Mn)", "isotope": "69Ga", "quadrupole_coupling_size_MHz": 22.7, "highest_NQR_line_MHz": 12.2}}}, "structure": {"cell": {"a": 6.44, "c": 9.763}, "sites": [["Mn", "4a", 0, 0, 0.25], ["Ga", "4c", 0, 0, 0], ["Ga", "16l", 0.1541, 0.6541, 0.143]], "relaxed_in": "r²SCAN", "starting_structure": "a guess, made by putting other elements into another crystal's structure, and relaxing or resizing it with learned potentials"}, "ground_state": {"method": "r²SCAN", "program": "dft", "energy_above_hull_meV_per_atom": 89, "magnetic_order": "antiferromagnetic"}, "notes_on_the_results": {"notes": ["By Löwdin's projections, Ga1's p orbital along the axis of Vzz holds 0.87 electrons, and the two across it 0.63 each on average; Ga2's p orbital along the axis of Vzz holds 0.57 electrons, and the two across it 0.70 each on average. These counts move charge from anions to cations, so they compare only between sites with like neighbours, and to about 0.03 electron. In our tests such counts followed large changes of a gradient, but not always those of about 10%.", "At Mn, a coarser mesh of k-points may change the gradient by up to a quarter, or by 0.04 × 10²¹ V/m² where it is small."]}, "run_times": {"this_property": ["r²SCAN single point with electric field gradients, 2 runs (24 atoms, spin-polarised): 33 s (216 k-points) and 58 s (490 k-points) on 16 vCPUs (AMD EPYC).", "r²SCAN single point (24 atoms, 216 k-points, spin-polarised): 42 s on 16 vCPUs (AMD EPYC).", "Together these used 35 vCPU-minutes."]}}